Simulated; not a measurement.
{"formula": "K6GeBr8", "space_group": "R-3", "property": "electric field gradients and quadrupole couplings", "method": {"name": "r²SCAN+rVV10", "program": "dft", "known_error": "In our tests on 74 crystals, 83 quadrupole couplings of various elements lay typically 10% from the measured ones, and within 25% four times in five, though small ones can be far off."}, "notes": ["The gradients are for atoms at rest. Vzz is the tensor's principal value of largest size. A coupling is the size of eQVzz/h, for the isotope's tabulated quadrupole moment Q (Stone, IAEA, INDC(NDS)-0833, 2021). A site's number counts its element's sites in the structure's order.", "The remaining notes are on the crystal's structure and ground state.", "The gap of a halide in r²SCAN+rVV10 is typically 25 to 35% too narrow, by our tests."], "caution": "Some of these results are doubtful; see the notes after them.", "values": {"sites": {"K": {"Vzz_1e21_V_per_m2": -0.65, "asymmetry": 0.82, "isotope": "39K", "quadrupole_coupling_size_MHz": 0.952, "highest_NQR_line_MHz": 0.527}, "Ge": {"Vzz_1e21_V_per_m2": 0.2, "asymmetry": 0.0, "isotope": "73Ge", "quadrupole_coupling_size_MHz": 0.956, "highest_NQR_line_MHz": 0.159}, "Br1": {"Vzz_1e21_V_per_m2": 1.53, "asymmetry": 0.0, "Vzz_axis": "along c", "isotope": "79Br", "quadrupole_coupling_size_MHz": 11.5, "highest_NQR_line_MHz": 5.73}, "Br2": {"Vzz_1e21_V_per_m2": 16.0, "asymmetry": 0.19, "Vzz_axis": "towards a neighbouring Ge", "isotope": "79Br", "quadrupole_coupling_size_MHz": 120, "highest_NQR_line_MHz": 60.2}}}, "structure": {"cell": {"a": 9.532, "c": 19.017}, "sites": [["K", "18f", 0.0166, 0.4018, 0.9211], ["Ge", "3a", 0, 0, 0], ["Br", "6c", 0, 0, 0.3418], ["Br", "18f", 0.0091, 0.2478, 0.0856]], "relaxed_in": "r²SCAN+rVV10", "starting_structure": "a calculated one from the Alexandria database"}, "ground_state": {"method": "r²SCAN+rVV10", "program": "dft", "energy_above_hull_meV_per_atom": 38, "magnetic_order": "none"}, "notes_on_the_results": {"notes": ["By Löwdin's projections, Br1's p orbital along the axis of Vzz holds 1.93 electrons, and the two across it 1.93 each on average; Br2's p orbital along the axis of Vzz holds 1.75 electrons, and the two across it 1.93 each on average. These counts move charge from anions to cations, so they compare only between sites with like neighbours, and to about 0.03 electron. In our tests an imbalance of under 0.2 electron followed the gradient poorly.", "Where the asymmetry is near 1, Vzz's sign and axis say little."]}, "run_times": {"this_property": ["r²SCAN+rVV10 single point with electric field gradients (15 atoms, 80 k-points): 8 s on 16 vCPUs (Intel Xeon).", "r²SCAN+rVV10 single point (15 atoms, 80 k-points): 5 s on 16 vCPUs (AMD EPYC).", "Together these used 3.5 vCPU-minutes."]}}